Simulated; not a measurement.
{"formula": "Ni2GeF8", "space_group": "C2/m", "property": "infrared spectrum", "method": {"name": "r²SCAN+U (U = 2.4 eV on Ni), from the harmonic vibrations at Γ and the Born charges, with those charges from Berry phases, and with the electronic permittivity in HSE06", "program": "dft", "known_error": "In our tests of r²SCAN on 200 measured infrared and Raman lines of 41 crystals, half of the frequencies were within 1.6% and nine in ten within 7%, soft ones worst, but no intensity was compared with a measurement; none of those tests was on a magnet."}, "notes": ["In our tests HSE06's electronic permittivity was 5% below the measured one in MnO, and 7 to 25% below PBEsol+U's in four oxides.", "By symmetry, the optical modes are 9Ag + 6Bg, seen in Raman spectra alone; and 6Au + 9Bu, seen in infrared spectra alone.", "Only a few kinds of bond are examined in naming a mode's motion, so it may also stretch others.", "The magnetic order has less symmetry than the atoms, and the modes are averaged over its domains, so any splitting that it causes is left out.", "The lines are at their harmonic, transverse frequencies. Stability away from Γ wasn't calculated. Intensities are areas, averaged over directions and for a mole of the formula as it's written. A relative one has the largest as 100, and is null where symmetry forbids the line. Brackets give the direction of the field that is absorbed. Only the main shares of the kinetic energy are given.", "The remaining notes are on the crystal's structure and ground state.", "In our tests on five chlorides and bromides, the gap in r²SCAN with a U was up to 1.5 eV too narrow. We have tested no fluoride, whose gap may be several eV too narrow.", "r²SCAN+U can choose the wrong magnetic order, or give one to a crystal that really has none."], "caution": "Some of these results are doubtful; see the notes after them.", "values": {"infrared_active_lines": 15, "strongest_line_cm-1": 581, "its_intensity_km_per_mol": 535, "total_intensity_km_per_mol": 2686, "highest_polar_longitudinal_frequency_cm-1": 697, "lines": [{"frequency_cm-1": 91, "symmetry": "Bg", "relative_intensity": null, "raman_active": true, "kinetic_energy": "F 99%"}, {"frequency_cm-1": 117, "symmetry": "Bu (⊥ b)", "relative_intensity": 5, "raman_active": false, "kinetic_energy": "Ni 47%, F 31%, Ge 22%"}, {"frequency_cm-1": 133, "symmetry": "Ag", "relative_intensity": null, "raman_active": true, "kinetic_energy": "F 82%, Ni 18%"}, {"frequency_cm-1": 151, "symmetry": "Bg", "relative_intensity": null, "raman_active": true, "kinetic_energy": "Ni 60%, F 40%"}, {"frequency_cm-1": 167, "symmetry": "Ag", "relative_intensity": null, "raman_active": true, "kinetic_energy": "Ni 94%"}, {"frequency_cm-1": 191, "symmetry": "Au (∥ b)", "relative_intensity": 0, "raman_active": false, "kinetic_energy": "F 83%"}, {"frequency_cm-1": 193, "symmetry": "Bu (⊥ b)", "relative_intensity": 13, "raman_active": false, "kinetic_energy": "F 53%, Ni 33%"}, {"frequency_cm-1": 218, "symmetry": "Au (∥ b)", "relative_intensity": 18, "raman_active": false, "kinetic_energy": "F 84%, Ni 16%"}, {"frequency_cm-1": 224, "symmetry": "Bg", "relative_intensity": null, "raman_active": true, "kinetic_energy": "F 99%"}, {"frequency_cm-1": 259, "symmetry": "Au (∥ b)", "relative_intensity": 40, "raman_active": false, "kinetic_energy": "F 82%"}, {"frequency_cm-1": 261, "symmetry": "Ag", "relative_intensity": null, "raman_active": true, "kinetic_energy": "Ni 58%, F 42%"}, {"frequency_cm-1": 272, "symmetry": "Bu (⊥ b)", "relative_intensity": 81, "raman_active": false, "kinetic_energy": "F 81%, Ni 18%"}, {"frequency_cm-1": 290, "symmetry": "Bg", "relative_intensity": null, "raman_active": true, "kinetic_energy": "F 80%, Ni 20%"}, {"frequency_cm-1": 318, "symmetry": "Bu (⊥ b)", "relative_intensity": 26, "raman_active": false, "kinetic_energy": "F 57%, Ge 43%"}, {"frequency_cm-1": 326, "symmetry": "Bg", "relative_intensity": null, "raman_active": true, "kinetic_energy": "F 83%, Ni 17%"}, {"frequency_cm-1": 326, "symmetry": "Ag", "relative_intensity": null, "raman_active": true, "kinetic_energy": "F 91%"}, {"frequency_cm-1": 332, "symmetry": "Au (∥ b)", "relative_intensity": 0, "raman_active": false, "kinetic_energy": "F 46%, Ge 33%, Ni 21%"}, {"frequency_cm-1": 342, "symmetry": "Ag", "relative_intensity": null, "raman_active": true, "kinetic_energy": "F 99%"}, {"frequency_cm-1": 345, "symmetry": "Bu (⊥ b)", "relative_intensity": 2, "raman_active": false, "kinetic_energy": "F 97%"}, {"frequency_cm-1": 348, "symmetry": "Au (∥ b)", "relative_intensity": 27, "raman_active": false, "kinetic_energy": "F 85%"}, {"frequency_cm-1": 372, "symmetry": "Bu (⊥ b)", "relative_intensity": 47, "raman_active": false, "kinetic_energy": "F 63%, Ge 32%"}, {"frequency_cm-1": 406, "symmetry": "Ag", "relative_intensity": null, "raman_active": true, "kinetic_energy": "F 96%"}, {"frequency_cm-1": 420, "symmetry": "Ag", "relative_intensity": null, "raman_active": true, "kinetic_energy": "F 86%"}, {"frequency_cm-1": 439, "symmetry": "Bu (⊥ b)", "relative_intensity": 28, "raman_active": false, "kinetic_energy": "F 68%, Ni 27%"}, {"frequency_cm-1": 477, "symmetry": "Bg", "relative_intensity": null, "raman_active": true, "kinetic_energy": "F 99%", "motion": "stretches Ge–F"}, {"frequency_cm-1": 489, "symmetry": "Ag", "relative_intensity": null, "raman_active": true, "kinetic_energy": "F 98%", "motion": "stretches Ge–F"}, {"frequency_cm-1": 581, "symmetry": "Au (∥ b)", "relative_intensity": 100, "raman_active": false, "kinetic_energy": "F 75%, Ge 25%", "motion": "stretches Ge–F"}, {"frequency_cm-1": 597, "symmetry": "Bu (⊥ b)", "relative_intensity": 43, "raman_active": false, "kinetic_energy": "F 82%, Ge 18%", "motion": "stretches Ge–F"}, {"frequency_cm-1": 624, "symmetry": "Bu (⊥ b)", "relative_intensity": 73, "raman_active": false, "kinetic_energy": "F 79%, Ge 21%", "motion": "stretches Ge–F"}, {"frequency_cm-1": 656, "symmetry": "Ag", "relative_intensity": null, "raman_active": true, "kinetic_energy": "F 99%", "motion": "stretches Ge–F"}]}, "structure": {"cell": {"a": 8.889, "b": 6.568, "c": 4.193, "beta": 89.7}, "sites": [["Ni", "4i", 0.3803, 0, 0.2429], ["Ge", "2a", 0, 0, 0], ["F", "4i", 0.1585, 0, 0.2634], ["F", "4i", 0.3976, 0, 0.7434], ["F", "8j", 0.0971, 0.1942, 0.7741]], "relaxed_in": "r²SCAN+U (U = 2.4 eV on Ni)", "starting_structure": "a calculated one from the Alexandria database"}, "ground_state": {"method": "r²SCAN+U", "program": "dft", "energy_above_hull_meV_per_atom": 74, "magnetic_order": "antiferromagnetic"}, "notes_on_the_results": {"notes": ["The second strongest line, at 272 cm⁻¹, is 81% as strong as the strongest, so a small error could make them change places.", "The Born charges, as means over directions and each element's atoms, are 2.22 for Ni, 3.83 for Ge and −1.03 for F. A line's dipole needn't follow from the mean Born charges, since their principal values run from −1.74 to −0.61 for F."]}, "run_times": {"this_property": ["r²SCAN+U finite-difference Γ-point phonons with their ground state (22 atoms, 36 k-points, spin-polarised): 7.0 min on 16 vCPUs (Intel Xeon).", "r²SCAN+U single point with Berry-phase polarisation, 34 runs (22 atoms, 4×4×4 k-mesh, spin-polarised): 11 to 41 s each on 16 vCPUs, summing to 15 min.", "HSE06 single point (22 atoms, 12 k-points, spin-polarised): 30 s on 16 vCPUs (Intel Xeon).", "HSE06 DFPT permittivity and Born charges with their ground state (22 atoms, 12 k-points, further k-points of its own for the field's response, spin-polarised): 7.0 min on 16 vCPUs (Intel Xeon).", "Together these used 7.9 vCPU-hours."]}}